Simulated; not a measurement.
{"formula": "Zr4PdZn", "space_group": "I422", "property": "relaxed structure and formation energy", "method": {"name": "r²SCAN", "program": "dft", "known_error": "On alloys and other crystals with few anions or none in our tests, it missed measured formation enthalpies by 0.05 eV per atom and volumes by 1.5% on average. Its competing phases and elements may have used any of our builds. Put on one zero, their energies agreed within 0.13 meV per atom in nine of ten, but about one magnetic run in fifty ended in another state."}, "notes": ["A learned potential took the relaxation's first steps, and DFT finished it. No distortion of lower symmetry was looked for, except any that an order of spins or orbitals brings, so the crystal may be unstable against one.", "The hull is built from a list of measured and predicted phases of these elements, in the same method. Most of those were relaxed by a learned potential and then loosely by DFT, which in a few left the potential's cell as it was.", "In our tests the cohesive energies of 22 transition metals missed by 0.4 eV per atom on average, and a compound carries its elements' errors in proportion.", "The states at the Fermi level are averaged over about 0.1 eV.", "The formation energy is relative to ω-Zr (lower in r²SCAN than its usual form), fcc Pd (ferromagnetic in r²SCAN, unlike the real metal; the moments lower that metal by about 10 meV per Pd atom) and hcp Zn."], "values": {"formation_energy_eV_per_atom": -0.334, "energy_above_hull_meV_per_atom": 25, "cohesive_energy_eV_per_atom": 5.06, "band_gap_eV": 0.0, "states_at_fermi_level_per_eV_per_atom": 0.97, "unenhanced_sommerfeld_coefficient_mJ_per_K2_per_mol_of_atoms": 2.28, "density_g_per_cm3": 7.4, "volume_Å3_per_atom": 20.07, "magnetic_order": "none", "dimensions_of_bonding": 3, "is_polar": false, "nearest_neighbours_Å": {"Pd–Zn": 2.63, "Zr–Pd": 2.87}, "neighbours": {"Zr": "2 Pd at 2.87 Å, 2 Zn at 2.87 Å and 11 Zr at 2.99 to 3.61 Å", "Pd": "2 Zn at 2.63 Å and 8 Zr at 2.87 Å", "Zn": "2 Pd at 2.63 Å and 8 Zr at 2.87 Å"}, "lowest_mixture_of_other_formulas": [{"formula": "Zr8Pd3Zn", "space_group": "P4/mmm", "share_of_atoms": 0.667, "formation_energy_eV_per_atom": -0.426, "structure_is_by_analogy": true}, {"formula": "ZrZn", "space_group": "Pm-3m", "share_of_atoms": 0.222, "formation_energy_eV_per_atom": -0.322, "structure_is_from": "the Materials Project"}, {"formula": "Zr", "share_of_atoms": 0.111}], "energy_above_that_mixture_meV_per_atom": 21}, "structure": {"cell": {"a": 6.762, "c": 5.266}, "sites": [["Zr", "8j", 0.1561, 0.6561, 0.25], ["Pd", "2a", 0, 0, 0], ["Zn", "2b", 0, 0, 0.5]], "relaxed_in": "r²SCAN", "before_relaxation": {"source": "a calculated one, made by putting other elements into a structure from the Materials Project or the Crystallography Open Database and relaxing it with the learned potential PET-OMat", "space_group": "I422", "cell": {"a": 6.856, "c": 5.158}, "sites": [["Zr", "8j", 0.1551, 0.6551, 0.25], ["Pd", "2a", 0, 0, 0], ["Zn", "2b", 0, 0, 0.5]]}}, "notes_on_the_results": {"notes": ["The crystal lies 25 meV per atom above another structure of this formula, one built by analogy with a form of Ti₄PdZn, in space group P4/mmm. That structure has a formation energy of −0.359 eV per atom and 20.2 Å³ per atom, and is listed with 6 atoms in its primitive cell. On its own mesh of k-points, that structure's gap is zero in r²SCAN.", "No lower state came from starting with parallel or opposed spins."]}, "run_times": {"relaxation_and_ground_state": ["r²SCAN single point, 16 runs: from 4 s (6 atoms, 256 k-points, light settings) to 43 s (12 atoms, 128 k-points, spin-polarised, light settings) on 4 vCPUs, summing to 6.2 min.", "r²SCAN relaxation, 2 runs (6 atoms, 5 steps): 16 s (7×7×7 k-mesh) and 35 s (720 k-points) on 4 vCPUs (Intel Xeon 6975P-C).", "r²SCAN single point with band energies (6 atoms, 360 k-points, bands at 216 k-points): 21 s on 4 vCPUs (Intel Xeon 6975P-C).", "Together these used 29 vCPU-minutes."]}}